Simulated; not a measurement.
{"formula": "IrP2", "space_group": "P2_1/c", "property": "point defect", "of": {"defect": "O on P's site", "site": ["P", "4e", 0.3422, 0.6183, 0.1298]}, "method": {"name": "HSE06 supercell at one k-point, with the atoms held where r²SCAN left them after a search in PBEsol, and corrected for its size", "program": "VASP 6.6.1, with our DFT code for the band gap and the permittivities, our DFT code for the step to the valence-band top, and pydefect 0.10.1 for the correction", "known_error": "Twenty donors' levels were 0.13 eV from measured ones on average, but the eight deeper than 0.1 eV were 0.3 off and the worst 1.2. Any check of this hybrid's levels against measurement, here or in the notes, used r²SCAN's step from the supercell's highest filled level to the valence-band top. None was repeated with the hybrid's own step, which is used here. That step is calculated in our DFT code, and is taken to be the same in VASP."}, "notes": ["Each charge's spin was chosen at a k-point that splits degenerate levels, and in PBEsol unless another came close there, so a higher one may be the true one. Only the nearest neighbours are listed, so longer bonds may be left out."], "caution": "Some of these results are doubtful; see the notes after them.", "structure": {"cell": {"a": 5.771, "b": 5.806, "c": 5.87, "beta": 111.32}, "sites": [["Ir", "4e", 0.2278, 0.0011, 0.2085], ["P", "4e", 0.1654, 0.1235, 0.8119], ["P", "4e", 0.3422, 0.6183, 0.1298]], "relaxed_in": "r²SCAN", "starting_structure": "a calculated one from the Materials Project"}, "values": {"host_band_gap_eV": 1.17, "stable_charges": [1, 0, -1], "further_charges_may_be_stable": true, "transition_levels": [{"charges": "+1/0", "above_valence_band_eV": 0.69, "below_conduction_band_eV": 0.48}, {"charges": "0/-1", "above_valence_band_eV": 0.95, "below_conduction_band_eV": 0.22}]}, "ground_state": {"method": "r²SCAN", "program": "our DFT code", "energy_above_hull_meV_per_atom": 0, "magnetic_order": "none"}, "notes_on_the_results": {"notes": ["Charges from +1 to −3 were calculated, in a supercell of 72 atoms whose images lie 11.0 Å apart. There, at one mean-value k-point, away from Γ, VASP relaxed 21 defect structures with PBEsol, and then, with r²SCAN, the best at each charge that the defect held. A relaxation stops, often at its first step in the second functional, once it is predicted to gain under 4 meV more in the first or 8 meV in the second, and that gain is counted. One that runs out of steps may have up to 50 meV left. The size correction (after Kumagai and Oba) uses a static permittivity of 20 to 22 by axis. Of two sites it is on the one that is lowest at a charge of +1, by 0.32 eV in PBEsol. Its other charges were started only there, and on another site its levels may differ.", "VASP then ran HSE06 on five of the defect's structures and on the perfect cell, with the atoms held. Those are the states that were stable in r²SCAN or might become so, and the hybrid hasn't tested any other charge. The valence-band top is the perfect cell's highest level, moved by HSE06's own step from its k-point to the true top, and the gap of 1.2 eV is HSE06's by our DFT code. These values leave out spin–orbit coupling, which hardly changes the ground state's gap. The step from the perfect cell's highest filled level to the valence-band top is 0.24 eV, by two HSE06 runs in our DFT code on r²SCAN's structures: the perfect supercell at its one k-point, and the crystal's own cell on a k-mesh. Having only one k-point shifts that level, usually downwards through the exact exchange, and counting the step from it cancels that error.", "A charge of −2 isn't counted, since its last carriers may belong to the host, and stay near the defect only in so small a cell. But it may be a real state of the defect.", "As the Fermi level rises through the gap, the defect's charge seems to go from +1 to 0, then −1, then −2. (+1/0) lies 0.69 eV above the valence-band top and 0.48 eV below the conduction-band bottom. (0/−1) lies 0.95 eV above the valence-band top and 0.22 eV below the conduction-band bottom. (−1/−2) isn't settled, and came out 1.07 eV above the valence-band top and 0.09 eV below the conduction-band bottom.", "Counting from the valence-band top, the study from r²SCAN's energies, in the same gap, has (+1/0) at 0.78 eV.", "At a charge of +1, it has 1 P at 1.68 Å and 3 Ir at 2.50 to 2.60 Å, where P had 1 P at 2.22 Å and 3 Ir at 2.41 Å, and lies 0.4 Å off the site. At a charge of 0, with one unpaired electron and 43% of the atoms' spin on one Ir, it has 1 P at 1.63 Å and 1 Ir at 2.44 Å, where P had 1 P at 2.22 Å and 3 Ir at 2.41 Å (of which 2 Ir are now 2.67 to 2.76 Å away), and lies 0.5 Å off the site. At a charge of −1, with two unpaired electrons and 46% of the atoms' spin on two Ir, it has 1 P at 1.61 Å and 1 Ir at 2.42 Å, where P had 1 P at 2.22 Å and 3 Ir at 2.41 Å (of which 2 Ir are now 2.70 to 2.79 Å away), and lies 0.5 Å off the site. At a charge of −2, with one unpaired electron and 43% of the atoms' spin on one Ir, it has 1 P at 1.61 Å and 2 Ir at 2.45 Å, where P had 1 P at 2.22 Å and 3 Ir at 2.41 Å (of which 1 Ir is now 2.86 Å away), and lies 0.5 Å off the site.", "At a charge of −1, HSE06 leaves a force of 0.7 eV/Å, net of any in the perfect cell, on an atom, so that state might gain up to some tenths of an eV by relaxing.", "That near the conduction-band bottom, and at so high a charge, (−1/−2) may not lie in the gap at all, given the error of the correction for the cell's size. At a charge of −1 the extra electrons spread widely from each of the search's usual starting structures that settled in PBEsol, whose conduction band lies too low. So four distorted starting structures were relaxed again at a k-point where that band lies 0.10 eV higher. The lowest structure that kept those electrons localised gave no such state back at the usual k-point, with its atoms held. A DX centre isn't ruled out.", "The remaining notes are on the crystal's structure and ground state.", "At its size, the gap in r²SCAN is typically 20 to 40% too narrow, by our tests, and can be under half the real one."]}, "run_times": {"this_property": ["Our DFT code, r²SCAN single point (12 atoms, 48 k-points): 7 s on 4 vCPUs (AMD EPYC).", "Our DFT code, HSE06 single point with band energies (12 atoms, 80 k-points, bands at 5 k-points): 1.7 min on 16 vCPUs (AMD EPYC).", "Our DFT code, r²SCAN single point with band energies (12 atoms, 96 k-points, bands at 4 k-points): 13 s on 4 vCPUs (AMD EPYC).", "Our DFT code, r²SCAN DFPT Γ-point phonons, permittivity and Born charges with their ground state (12 atoms, 80 k-points, further k-points of its own for the field's response): 34 s on 16 vCPUs (AMD EPYC).", "pydefect, finite-size charge corrections, 28 runs: 2 to 3 s each on 4 vCPUs (AMD EPYC), summing to 60 s.", "Our DFT code, HSE06 single point of the perfect supercell for the step to the valence-band top (72 atoms, 1 k-point): 28 s on 16 vCPUs (Intel Xeon).", "Our DFT code, HSE06 single point with band edges for the step to the valence-band top (12 atoms, 125 k-points): 76 s on 16 vCPUs (Intel Xeon).", "Its runs, timed or not, include those on the perfect crystal, and the semilocal search for the defect's structures."]}}